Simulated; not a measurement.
{"formula": "ScPS", "space_group": "Pnma", "property": "optical response and colour of a metal", "method": {"name": "r²SCAN", "program": "dft", "known_error": "In our tests on 21 metals, its reflectance near 633 nm missed the measured one by 4 percentage points in the median, but by 19 to 28 in copper, TiN and AuAl₂, and in an earlier test by 38 in VN."}, "notes": ["The spectrum is that of independent particles, without local fields or spin–orbit coupling. The free electrons' damping isn't calculated, but taken as 0.1 eV. The transitions between bands are smeared by 0.1 eV, and their lifetimes, which would smooth peaks and dips, are left out.", "A reflectance is a flat surface's at normal incidence, and the colour is that of its mirror reflection in daylight. They and ε are means over polarisations. The film is free-standing and has that mean ε, and the sunlight is AM1.5G. The sphere is far smaller than the wavelength, and a value for a range is a mean over photon energy."], "caution": "Some of these results are doubtful; see the notes after them.", "values": {"unscreened_plasma_energy_of_free_electrons_eV": null, "polarisation_of_plasmon_and_onset": "none, as they are those of the mean ε", "lowest_plasmon_eV": null, "interband_onset_eV": 0.54, "reflectance_percent": {"450 nm": 44, "550 nm": 41, "633 nm": 39, "650 nm": 39}, "permittivity_at_633_nm": {"ε1": 15, "ε2": 8.0}, "interband_ε2": {"0.5 eV": 0.61, "0.75 eV": 2.3, "1 eV": 3.2, "1.25 eV": 6.6, "1.5 eV": 8.3, "2 eV": 8.0, "3 eV": 13, "5 eV": 13}, "colour_CIELAB": {"L*": 70, "a*": -1, "b*": -4, "C*": 4}, "sunlight_absorbed_by_an_opaque_piece_percent": 60, "daylight_through_a_10_nm_film_percent": 34, "width_of_hyperbolic_range_eV": 0.0, "absorption_of_a_small_sphere_in_water_um2_per_um3": {"400 to 700 nm": 5.9, "700 to 1350 nm": 1.9}, "mean_interband_ε2_from_800_to_2500_nm": 4.4}, "structure": {"cell": {"a": 6.642, "b": 3.49, "c": 8.821}, "sites": [["Sc", "4c", 0.2142, 0.25, 0.1655], ["P", "4c", 0.0966, 0.25, 0.4617], ["S", "4c", 0.0808, 0.25, 0.846]], "relaxed_in": "r²SCAN", "starting_structure": "a calculated one from the Alexandria database"}, "ground_state": {"method": "r²SCAN", "program": "dft", "energy_above_hull_meV_per_atom": 83, "magnetic_order": "none"}, "notes_on_the_results": {"notes": ["In this method it is a semimetal, whose few free carriers depend on how the Fermi level is smeared. Their plasma energy comes out about 0.7 eV (0.8 along a, 0.9 along b and 0.5 along c), which is too rough to count as a value, and the plasmon gets none either.", "Up to 8 eV, the mean ε₂ of the transitions between bands has a local peak of 18 at 3.6 eV. It first reaches 1 at 0.54 eV.", "At 633 nm, depending on the polarisation, it reflects 41% along a, 43% along b and 33% along c, a contrast of 10 points.", "The absorption of a small sphere of it in water has no strong, clear peak between 0.5 and 5 eV, but rises to 40 μm² per μm³ by 5 eV. The sphere's plasmon needs ε₁ near −3.5 and a small ε₂.", "From 4.71 eV to 4.94 eV, ε₁ is negative for one polarisation and positive for another, and that is the widest of several such stretches. But to count as hyperbolic it has to be larger in size than ε₂ in both, and no such range is 0.05 eV wide. Within that stretch it comes nearest at 4.83 eV, where ε is −0.87 + 15i along a, 1.0 + 15i along b and −0.89 + 13i along c.", "The remaining notes are on the crystal's structure and ground state.", "Another structure of this formula, one built by analogy with a form of YPS, in space group Cmce, lies 52 meV per atom below the crystal.", "The ground state's bands, in r²SCAN, touch or overlap only slightly, and that functional can close a real gap."]}, "run_times": {"this_property": ["r²SCAN single point with independent-particle optics (12 atoms, 300 k-points, 150-point k-mesh for the optics, 126 bands, k·p interpolation between the k-points): 42 s on 4 vCPUs (AMD EPYC)."]}}